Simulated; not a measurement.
{"formula": "ZnInGaO4", "space_group": "Cmcm", "property": "quasiparticle band gap", "method": {"name": "G₀W₀ from r²SCAN, without phonons or spin–orbit coupling, but for the values that name the coupling", "program": "dft", "known_error": "In our tests on 25 oxides such as SnO₂, CaO and LaAlO₃, G₀W₀ from r²SCAN missed 12 measured band gaps by 0.4 eV on average, either way, and lay 0.3 above 13 edges of absorption."}, "notes": ["G₀W₀ from r²SCAN falls short by 0.4 eV in AgI, 0.5 in ZnO and, at worst, 1.35 in CdF₂.", "For the gap with spin–orbit coupling, each band edge is moved as the coupling moves it in r²SCAN.", "Excitons absorb light below this gap: by some tens of meV in a covalent semiconductor, by up to several tenths of an eV in an oxide, and by 1 to 4 eV where molecular ions or separate groups, such as NO₂⁻ or VO₄³⁻, hold them.", "The DFT code gives the quasiparticle levels, and our own scripts extrapolate them in plane waves and k-points and interpolate them onto a denser mesh of k-points.", "Coordinates of k are in the reciprocal axes of the conventional cell."], "caution": "The crystal's structure or ground state is in some doubt; see the notes after the results.", "values": {"band_gap_eV": 3.17, "gap_type": "indirect, but nearly direct", "valence_top_at": "zone-boundary point k = (0, 1, 0)", "conduction_bottom_at": "Γ", "least_direct_gap_eV": 3.24, "least_direct_gap_at": "Γ", "numerical_error_eV": 0.08, "quasiparticle_weight_at_valence_top": 0.76, "quasiparticle_weight_at_conduction_bottom": 0.84, "gap_between_the_same_states_in_r²SCAN_eV": 1.59, "gap_between_the_same_states_with_bare_exchange_eV": 11.2, "band_gap_with_spin_orbit_eV": 3.17, "least_direct_gap_with_spin_orbit_eV": 3.24}, "measured": ["Measured on InGaZnO4 (R-3m): band gap 3.5 eV (single crystal).", "Measured on InGaZnO4 (R-3m): band gap 3.27 eV (powder, optical gap)."], "structure": {"cell": {"a": 5.797, "b": 8.96, "c": 6.419}, "sites": [["Zn", "4c", 0, 0.3383, 0.25], ["In", "4a", 0, 0, 0], ["Ga", "4c", 0, 0.6536, 0.25], ["O", "8f", 0, 0.2367, 0.5119], ["O", "8g", 0.2389, 0.5086, 0.25]], "relaxed_in": "r²SCAN", "starting_structure": "a calculated one from the Alexandria database"}, "ground_state": {"method": "r²SCAN", "program": "dft", "energy_above_hull_meV_per_atom": 62, "band_gap_eV": 1.59, "magnetic_order": "none"}, "notes_on_the_results": {"notes": ["On 64 k-points, with the screening and the empty bands cut off at 100 eV, G₀W₀'s gap is an unconverged 2.70 eV. Extrapolating the mesh, from 32 and 64 points, changes that by +0.01 eV. Extrapolating the basis, by runs with harder PAW files and cutoffs of up to 260 eV on a coarser mesh, and by a remainder that is fitted to higher cutoffs in small cells, changes it by +0.46 eV. The numerical error is about ±0.08 eV, mostly from the basis.", "Spin–orbit coupling changes r²SCAN's gap by under 0.02 eV.", "The remaining notes are on the crystal's structure and ground state.", "Another structure of this formula, one from the Materials Project in space group R3m, lies 40 meV per atom below the crystal."]}, "run_times": {"this_property": ["G₀W₀@r²SCAN quasiparticle energies with their ground state, 5 runs (14 atoms): from 9 s (4 k-points, 441 bands, 100 eV screening cutoff) to 54 s (4 k-points, 1,673 bands, 260 eV screening cutoff) on 4 vCPUs (AMD EPYC), summing to 2.3 min.", "G₀W₀@r²SCAN quasiparticle energies with their ground state (14 atoms, 64 k-points, 441 bands, 100 eV screening cutoff): 18 s on 16 vCPUs (AMD EPYC).", "r²SCAN single point with band energies (14 atoms, 60 k-points, bands at 15 k-points): 8 s on 4 vCPUs (AMD EPYC).", "r²SCAN+SOC single point with band energies (14 atoms, 60 k-points, with a search for the band edges over many further k-points): 13 s on 16 vCPUs (AMD EPYC).", "Together these used 18 vCPU-minutes."]}}